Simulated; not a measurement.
{"molecule": "Ni(CO)3(PMe3)", "what": "The cross section and rate for the ionisation of tricarbonyl(trimethylphosphine)nickel by electrons, with its polarisability, in the gas", "formula": "C6H9NiO3P", "ligands": {"CO": "carbonyl", "PMe3": "trimethylphosphine"}, "about": "Each species is calculated as one molecule in vacuum, in its lowest form found. Molecules are chosen to fill series, and some have never been made.", "series": ["The ions of M(CO)3(PMe3), in the gas", "The ions of Ni(CO)3L (L neutral), in the gas", "The ions of Ni(CO)ₙ(PMe3), in the gas"], "method": {"structure": "The lowest form found of the neutral, a singlet, from starts that the learned potential OrbMol-v2 proposed. It was relaxed in ωB97X-D3(BJ), in PySCF.", "cross_section": "The binary-encounter-Bethe (BEB) model of Kim and Rudd (Phys. Rev. A 50, 3954), a formula with no fitted constant, on the binding and kinetic energies of Hartree–Fock orbitals from PySCF 2.15.1. Those are in def2-TZVP. The level with the largest share (89%) of the orbital that ωB97X-D3(BJ)'s ion lacks is moved to ωB97M-V's vertical ionisation energy, as is any that lies above that, and the others keep Hartree–Fock's energies, which are often too deep. The rates depend strongly on those levels, so they're rougher than the peak. It's the total over all the ions that a collision gives, but leaves out excitation followed by autoionisation. Orbitals of like energies are listed together. Atoms beyond Ne have that basis uncontracted, and SBKJC core potentials, after Huo and Kim (Chem. Phys. Lett. 319, 576). Ionisation from those cores is left out.", "on_G₀W₀'s_levels": "The same sum, on ωB97X-D3(BJ)'s orbitals in that basis, with their binding energies from PySCF's G₀W₀ (density-fitted, by analytic continuation), and with no level moved. Each estimates a band of the photoelectron spectrum, without spin–orbit coupling, though beyond about 20 eV a real band often breaks up into satellites. Levels that DFT puts deeper than 40 eV only keep DFT's energies, and are marked so. A level's make-up is Löwdin's, in the free atoms' orbitals.", "dipole_and_polarisability": "ωB97M-V without its VV10 term, in PySCF, with all electrons in x2c-TZVPPall and diffuse functions. The polarisability is the electronic part alone, from the dipole in small static fields."}, "checks_against_measurements": ["On 1 measured peak cross section of a transition metal's compound, BEB on Hartree–Fock's levels is off by 0.30 Å² (2.0%), but that is too few to judge. BEB on G₀W₀'s levels is off by 9.7%.", "The rates, and the cross sections away from the peak, aren't checked.", "On 23 measured first photoelectron bands of transition metals' compounds (mostly closed shells), G₀W₀ is off by a mean of 0.25 eV (2.6%) and at most 0.7 eV, which passes the limit of 5% that was set beforehand. Their deeper levels aren't checked.", "On 16 measured polarisabilities (of hydrides, halides, three metallocenes and OsO4), ωB97M-V is off by a mean of 0.31 Å³ (3.6%), which passes the limit of 6% that was set beforehand, as do its trends. It had no case like this one, so this counts as unchecked."], "doubts": ["Some of these results are doubtful; see the notes after them."], "vertical_ionisation_energy_eV": {"ωB97M-V": 7.35, "PBE0-D3(BJ)": 7.43, "r²SCAN-D4": 7.7, "B2GP-PLYP-D3(BJ)": 9.55}, "Hartree–Fock_orbitals_[binding_eV,kinetic_eV,electrons]": [[8.5, 97.9, 2, "moved to the ionisation energy"], [9.7, 163.0, 4], [11.7, 196.2, 4], [12.2, 112.8, 2], [13.2, 37.6, 4], [15.0, 27.5, 2], [15.5, 27.2, 4], [16.3, 29.2, 4], [16.7, 31.5, 2], [16.7, 72.8, 4], [17.0, 48.4, 2], [17.0, 54.1, 10], [18.0, 47.4, 2], [20.2, 24.9, 2], [21.4, 71.3, 4], [21.8, 63.4, 2], [26.0, 33.6, 4], [28.5, 24.8, 2], [40.6, 77.6, 6], [85.0, 125.9, 6], [130.9, 66.3, 2], [307.5, 436.1, 12], [561.6, 794.4, 6]], "BEB_cross_section_Å²": {"8 eV": 0.0738, "10 eV": 0.34, "12 eV": 0.743, "15 eV": 1.73, "20 eV": 5.21, "30 eV": 12.1, "50 eV": 18.9, "70 eV": 21.1, "100 eV": 21.6, "200 eV": 18.6, "500 eV": 11.8, "1000 eV": 7.39}, "its_peak": {"eV": 92, "Å²": 21.6}, "BEB_rate_coefficient_for_Maxwellian_electrons_m³_per_s": {"kT = 2 eV": {"value": 4.8e-16, "with_the_methods'_highest_and_lowest_ionisation_energies": [2.4e-16, 4.8e-16]}, "kT = 3 eV": {"value": 3.2e-15, "with_the_methods'_highest_and_lowest_ionisation_energies": [2.2e-15, 3.2e-15]}, "kT = 5 eV": {"value": 2.1e-14, "with_the_methods'_highest_and_lowest_ionisation_energies": [1.8e-14, 2.1e-14]}, "kT = 10 eV": {"value": 1.2e-13, "with_the_methods'_highest_and_lowest_ionisation_energies": [1.1e-13, 1.2e-13]}}, "on_G₀W₀'s_levels": {"G₀W₀_levels_[binding_eV,kinetic_eV,electrons,make-up]": [[7.5, 111.4, 2, "36% Ni 3d, 23% P 3p"], [7.7, 165.9, 4, "62% Ni 3d"], [8.6, 201.1, 4, "86% Ni 3d"], [10.4, 106.2, 2, "44% Ni 3d, 29% P 3p"], [12.3, 32.9, 4, "58% C 2p, 20% P 3p"], [14.1, 28.2, 2, "59% C 2p, 39% H 1s"], [14.2, 75.5, 4, "29% C 2s, 27% C 2p"], [14.5, 28.4, 4, "58% C 2p, 35% H 1s"], [15.2, 34.3, 4, "50% C 2p, 22% H 1s"], [15.3, 43.3, 2, "42% C 2p, 32% O 2p"], [15.4, 49.1, 4, "56% O 2p, 34% C 2p"], [15.4, 55.1, 6, "64% O 2p, 30% C 2p"], [15.5, 43.0, 2, "40% O 2p, 39% C 2p"], [15.9, 46.2, 2, "31% C 2p, 30% O 2p"], [18.2, 34.3, 2, "32% C 2p, 22% P 3s"], [18.4, 72.0, 4, "55% O 2p, 20% O 2s"], [18.7, 50.9, 2, "26% O 2p, 25% C 2s"], [22.9, 34.4, 4, "52% C 2s, 36% H 1s"], [24.7, 24.3, 2, "41% C 2s, 24% P 3s"], [34.3, 78.7, 6, "58% O 2s"], [73.5, 125.7, 6, "99% Ni 3p", "DFT's"], [114.4, 66.1, 2, "97% Ni 3s", "DFT's"], [281.2, 435.4, 12, "99% C 1s", "DFT's"], [524.9, 793.7, 6, "100% O 1s", "DFT's"]], "BEB_cross_section_Å²": {"8 eV": 0.0877, "10 eV": 0.692, "12 eV": 1.42, "15 eV": 2.98, "20 eV": 8.01, "30 eV": 16.1, "50 eV": 23.4, "70 eV": 25.6, "100 eV": 25.9, "200 eV": 22.0, "500 eV": 13.8, "1000 eV": 8.62}, "its_peak": {"eV": 87, "Å²": 26.0}, "BEB_rate_coefficient_for_Maxwellian_electrons_m³_per_s": {"kT = 2 eV": 8.5e-16, "kT = 3 eV": 5.3e-15, "kT = 5 eV": 3.1e-14, "kT = 10 eV": 1.6e-13}, "agreement": "Its first level, at 7.46 eV, is 1% above ωB97M-V's vertical ionisation energy without its spin–orbit shift. Its peak is 20% above that on Hartree–Fock's levels, and its rate at kT = 3 eV is 68% above theirs."}, "in_ωB97M-V": {"dipole_moment_D": 4.11, "mean_polarisability_Å³": 20.5}, "atoms_in_ωB97X-D3(BJ)_Å": "Ni 0.000 0.000 0.000; C -0.932 1.245 -0.935; O -1.550 2.033 -1.485; C 1.639 0.587 0.509; O 2.655 0.954 0.881; C 0.053 -1.614 -0.828; O 0.060 -2.650 -1.309; C -2.795 -1.023 1.694; P -1.123 -0.319 1.870; C -0.358 -1.447 3.081; C -1.438 1.167 2.879; H -2.725 -1.998 1.190; H -3.402 -0.358 1.062; H -3.292 -1.152 2.669; H -0.217 -2.434 2.615; H 0.633 -1.060 3.359; H -0.974 -1.557 3.987; H -0.477 1.629 3.150; H -1.999 0.930 3.796; H -2.007 1.895 2.282", "notes_on_the_results": {"doubts": ["The double hybrid lies 1.85 eV outside the other functionals' range for the vertical ionisation energy. Either side may be wrong, as where one determinant describes a species badly."]}, "run_times": ["ωB97X-D3(BJ) relaxations of a neutral species, with its vibrations, and its single points in four functionals and with spin–orbit coupling, and its ions at that structure, its Hartree–Fock orbitals and its dipole in small fields, in PySCF (20 atoms): 1,537 s on 16 vCPUs (Intel Xeon).", "ωB97X-D3(BJ) single points of a neutral and its cation, with the neutral's Hartree–Fock orbitals and G0W0 levels, in PySCF (20 atoms): 381 s on 16 vCPUs (AMD EPYC)."]}